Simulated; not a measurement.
{"material": "amorphous SiO₂/largely crystalline HfO₂ with an oxide layer of 75% B and 25% Sm", "family": "dipole layers between amorphous silica and largely crystalline hafnia", "design": {"dopant": "Sm", "codopant": "B", "share": 75}, "added_cations_1e14_per_cm2": {"B": 5.44, "Sm": 1.81}, "method": "Learned potentials made this structure. NEP89 quenched the two films, and PET-MAD relaxed them, and then, with every mass set to 25 u, melted the middle of the stack at 5000 K, held it at 3200 K for 4.5 ps, cooled it to 1400 K in 9 ps and then to 100 K, and relaxed it. r²SCAN in our DFT code at 500 eV (PAW, Γ point, dipole correction) then relaxed it for up to 12 steps, towards 0.12 eV/Å. Atoms tagged 0 stayed where the potentials put them, and those tagged 2 moved as one body. The undoped stacks' and crystalline oxides' values were calculated beforehand in our DFT code, with the same PAW files. A threshold shift is the vacuum step of a blank, which is the same stack with a layer of HfO₂, less this stack's. The learned potential is poor for open 4f shells, so it melted Y in place of Sm, and only the DFT relaxation tells the two apart. There Sm is trivalent, with its 4f electrons held in the core, so their levels are left out of the gap.", "check_against_measurements": "This method missed its check: for six elements, differences between mean shifts were 0.32 V off, where 0.25 was allowed and predicting no change gives 0.44. That supports a large change's direction, and not its size. The other quantities are unchecked. No measured shift was compared for B. No measured shift was compared for Sm.", "limits": "There is no silicon channel, gate metal or fixed charge, and the layer was put at the interface by hand. The potentials have no explicit long-range electrostatics. PET-MAD's energies favour large dipoles more than r²SCAN's do, so it probably exaggerates differences between layers. The slab's free faces can set its gap. The melt's height is fixed by an assumed volume for each oxide, which the added thickness mostly repeats.", "note": "This is one small glass. Its step scatters from glass to glass by 0.6 to 1.2 V, depending on the layer, so only the mean of many is a prediction. A state's shares are as our DFT code divides it among the atoms, and another division would give other shares.", "caution": "Some of these results are doubtful; see the notes after them.", "zero_of_the_shifts": "The blank only adds HfO₂ to HfO₂, which should shift nothing, yet its vacuum step lies 0.26 ± 0.05 V from that of the stack with no layer, for an unknown cause. So the zero of these shifts is unsure by about that much, and those from the blank were mostly more negative than the measured ones. This layer's mean shift is negative from the blank and positive from the stack with no layer, so the calculation doesn't show which way it moves a threshold.", "threshold_shift_of_all_cells_V": {"mean": -0.208, "standard_error": 0.078, "cells": 127, "mean_from_the_stack_with_no_layer": 0.052}, "r2SCAN": {"vacuum_step_hafnia_less_silica_eV": 0.168, "slab_gap_eV": 3.467, "highest_filled_state_shares": {"Si": 0.0, "O": 0.95, "Hf": 0.05, "B": 0.0, "Sm": 0.0}, "lowest_empty_state_shares": {"Si": 0.02, "O": 0.5, "Hf": 0.23, "B": 0.05, "Sm": 0.19}, "threshold_shift_V": -2.02, "largest_force_left_eV_per_angstrom": 0.106, "dopants": {"B": {"effective_coordination_number": 3.13, "oxygen_bond_angstrom": 1.389, "share_of_its_oxygens_on_Si": 0.31, "share_of_its_oxygens_on_Hf": 0.56}, "Sm": {"effective_coordination_number": 5.32, "oxygen_bond_angstrom": 2.32, "share_of_its_oxygens_on_Si": 0.0, "share_of_its_oxygens_on_Hf": 0.92}}, "Si_O_Si_bridges": 44, "oxygens_on_one_Si": 8, "O_O_bonds": 0}, "structure_from_the_learned_potentials": {"cell_angstrom": [10.5, 10.5, 29.0], "elements": "Si Si Si O O O O O Si O O O O O O O O O Si O Si O O O Si O O O O O Si O Si O O Si Si O Si Si Si O O O Si O O O Si O O Si O Si Si O O O O O O O O Si O O O Si Si O Si Si Hf O O Hf Hf O Hf O O O O O O Hf O Hf O Hf Hf O O Hf Hf O O O O Hf O O Hf O O O O Hf Hf Hf O Hf O O O O O Hf O O O O O Hf O Hf Hf O Hf O O O Hf O Hf O O O O O Hf O O O O B O O O B O O Sm O O O B B Sm O B O O B", "tags": "10100011001001011011010010101011010110001111011001101101000110010101100012212221222112122222121212221112112111221111212111212122111122222121112111111111111111111111", "positions_angstrom": [[5.071, 9.458, 10.848], [5.356, 6.507, 5.992], [5.534, 1.546, 9.294], [4.18, 5.397, 5.831], [1.628, 4.806, 5.759], [1.114, 8.47, 7.926], [4.906, 2.354, 10.553], [6.056, 3.958, 12.138], [8.049, 5.33, 6.204], [6.78, 2.412, 8.657], [9.739, 1.241, 12.557], [6.089, 2.103, 6.14], [2.906, 4.525, 8.055], [1.422, 2.191, 13.666], [0.042, 10.028, 6.127], [7.253, 1.707, 11.594], [5.578, 6.468, 12.381], [6.75, 5.894, 5.398], [3.164, 5.535, 9.316], [5.614, 9.508, 12.377], [1.043, 8.726, 6.334], [5.371, 8.1, 9.98], [2.514, 9.02, 5.774], [9.442, 9.755, 8.46], [0.33, 1.024, 9.696], [4.476, 9.098, 7.678], [3.449, 9.599, 11.051], [7.927, 3.803, 6.712], [1.363, 10.268, 12.716], [8.487, 1.21, 6.909], [9.024, 5.114, 11.374], [1.249, 1.719, 10.888], [0.017, 8.71, 9.084], [10.358, 5.816, 11.915], [3.513, 2.834, 6.118], [0.871, 1.32, 12.449], [8.808, 2.052, 11.508], [0.571, 7.324, 5.673], [4.574, 1.642, 6.491], [4.758, 7.742, 8.512], [5.82, 2.382, 11.895], [9.336, 1.601, 10.048], [5.796, 0.08, 9.935], [5.188, 1.506, 13.099], [0.358, 5.767, 6.112], [8.986, 3.608, 11.914], [0.645, 9.909, 10.065], [5.62, 6.753, 7.574], [9.351, 6.058, 8.638], [1.996, 5.502, 10.46], [8.956, 4.985, 9.76], [4.083, 9.208, 6.097], [4.564, 5.224, 10.144], [1.393, 6.226, 11.794], [9.804, 0.37, 7.331], [9.754, 7.381, 9.527], [4.896, 7.964, 5.373], [0.142, 5.61, 7.733], [4.504, 1.344, 8.096], [7.403, 0.132, 13.859], [3.652, 4.686, 12.51], [0.369, 1.413, 8.036], [4.37, 0.25, 5.673], [4.982, 5.102, 11.711], [9.456, 5.36, 5.377], [1.545, 7.82, 11.519], [3.315, 7.041, 8.678], [2.373, 9.073, 12.143], [5.819, 0.069, 13.603], [8.207, 6.273, 7.524], [3.06, 4.377, 6.432], [7.349, 2.369, 7.12], [5.195, 5.046, 16.16], [9.926, 5.162, 23.571], [6.429, 7.969, 23.626], [6.323, 1.811, 17.696], [1.179, 9.12, 23.195], [9.928, 10.412, 23.572], [8.177, 3.869, 23.2], [8.835, 5.61, 17.233], [1.178, 7.65, 21.805], [1.176, 5.126, 21.613], [2.926, 5.162, 23.567], [7.182, 10.404, 17.043], [4.6, 0.655, 17.281], [2.928, 1.286, 22.097], [7.399, 4.396, 15.615], [8.18, 9.119, 23.2], [6.424, 2.719, 23.627], [6.427, 1.283, 22.102], [1.177, 3.87, 23.195], [8.175, 2.398, 21.813], [8.755, 6.4, 14.989], [2.928, 6.536, 22.097], [8.102, 6.019, 19.246], [4.686, 10.375, 21.614], [6.054, 1.185, 19.593], [2.928, 7.972, 23.622], [4.683, 5.126, 21.615], [4.678, 3.87, 23.197], [1.157, 1.853, 17.329], [5.006, 8.664, 18.175], [1.336, 2.135, 19.222], [8.178, 7.649, 21.811], [6.712, 6.482, 16.324], [7.829, 6.048, 11.885], [8.177, 5.123, 21.617], [8.387, 0.392, 15.498], [6.773, 8.451, 17.24], [0.624, 2.447, 15.526], [4.68, 7.65, 21.809], [9.925, 1.284, 22.1], [3.013, 1.226, 19.927], [6.884, 2.101, 15.609], [8.331, 2.001, 17.814], [10.34, 3.792, 19.172], [8.177, 10.374, 21.617], [1.73, 9.65, 14.976], [6.427, 5.16, 23.574], [9.918, 6.333, 20.017], [2.982, 6.423, 19.893], [1.311, 6.43, 17.929], [1.176, 10.375, 21.613], [8.678, 2.784, 19.52], [9.931, 7.971, 23.623], [4.348, 10.311, 19.416], [4.681, 9.12, 23.198], [1.175, 2.399, 21.806], [1.185, 5.322, 19.549], [2.946, 0.508, 15.603], [9.088, 2.558, 15.251], [2.725, 9.216, 19.141], [6.429, 6.533, 22.101], [4.678, 2.4, 21.808], [9.927, 6.535, 22.099], [6.428, 10.41, 23.576], [2.929, 10.412, 23.566], [7.987, 7.89, 18.532], [2.926, 2.722, 23.621], [6.291, 6.37, 19.998], [2.999, 7.61, 18.115], [10.064, 1.382, 20.01], [9.928, 2.721, 23.624], [2.5, 3.808, 19.306], [5.123, 10.254, 15.07], [3.12, 5.288, 13.618], [1.906, 8.181, 16.25], [1.934, 5.948, 13.347], [7.25, 7.62, 13.586], [8.09, 7.596, 14.655], [3.759, 5.239, 14.81], [5.18, 3.513, 17.389], [4.755, 4.796, 19.432], [2.881, 8.666, 13.613], [7.16, 4.07, 19.177], [0.883, 4.317, 15.699], [7.827, 3.079, 15.502], [7.997, 5.711, 16.11], [0.336, 6.248, 16.064], [10.44, 0.14, 15.297], [6.907, 6.706, 12.621], [8.214, 8.66, 15.503], [4.319, 6.056, 17.557], [4.238, 0.323, 15.991]]}, "structure_after_r2SCAN": {"cell_angstrom": [10.5, 10.5, 29.0], "elements": "Si Si Si O O O O O Si O O O O O O O O O Si O Si O O O Si O O O O O Si O Si O O Si Si O Si Si Si O O O Si O O O Si O O Si O Si Si O O O O O O O O Si O O O Si Si O Si Si Hf O O Hf Hf O Hf O O O O O O Hf O Hf O Hf Hf O O Hf Hf O O O O Hf O O Hf O O O O Hf Hf Hf O Hf O O O O O Hf O O O O O Hf O Hf Hf O Hf O O O Hf O Hf O O O O O Hf O O O O B O O O B O O Sm O O O B B Sm O B O O B", "tags": "10100011001001011011010010101011010110001111011001101101000110010101100012212221222112122222121212221112112111221111212111212122111122222121112111111111111111111111", "positions_angstrom": [[5.201, 9.428, 10.784], [5.356, 6.507, 5.992], [5.563, 1.51, 9.284], [4.18, 5.397, 5.831], [1.628, 4.806, 5.759], [1.114, 8.47, 7.926], [4.96, 2.241, 10.595], [6.038, 3.901, 12.166], [8.049, 5.33, 6.204], [6.78, 2.412, 8.657], [9.915, 1.238, 12.5], [6.089, 2.103, 6.14], [2.906, 4.525, 8.055], [1.667, 2.162, 13.528], [0.042, 10.028, 6.127], [7.365, 1.721, 11.588], [5.584, 6.416, 12.34], [6.75, 5.894, 5.398], [3.177, 5.526, 9.307], [5.803, 9.455, 12.272], [1.043, 8.726, 6.334], [5.452, 8.054, 9.939], [2.514, 9.02, 5.774], [9.442, 9.755, 8.46], [0.378, 1.023, 9.674], [4.476, 9.098, 7.678], [3.581, 9.582, 10.961], [7.927, 3.803, 6.712], [1.532, 10.241, 12.614], [8.487, 1.21, 6.909], [9.062, 5.107, 11.354], [1.377, 1.705, 10.791], [0.017, 8.71, 9.084], [10.362, 5.888, 11.876], [3.513, 2.834, 6.118], [1.046, 1.288, 12.357], [8.922, 2.057, 11.521], [0.571, 7.324, 5.673], [4.574, 1.642, 6.491], [4.758, 7.742, 8.512], [5.904, 2.313, 11.92], [9.408, 1.633, 10.042], [5.914, 0.031, 9.835], [5.371, 1.392, 13.129], [0.358, 5.767, 6.112], [9.084, 3.616, 11.931], [0.656, 9.903, 10.05], [5.62, 6.753, 7.574], [9.351, 6.058, 8.638], [1.986, 5.473, 10.415], [9.012, 4.952, 9.738], [4.083, 9.208, 6.097], [4.59, 5.185, 10.096], [1.416, 6.228, 11.744], [9.804, 0.37, 7.331], [9.746, 7.384, 9.515], [4.896, 7.964, 5.373], [0.142, 5.61, 7.733], [4.504, 1.344, 8.096], [7.664, 0.012, 13.75], [3.611, 4.658, 12.391], [0.369, 1.413, 8.036], [4.37, 0.25, 5.673], [4.993, 5.046, 11.67], [9.456, 5.36, 5.377], [1.643, 7.804, 11.435], [3.315, 7.041, 8.678], [2.51, 9.04, 12.05], [6.08, -0.05, 13.542], [8.207, 6.273, 7.524], [3.06, 4.377, 6.432], [7.349, 2.369, 7.12], [5.407, 4.917, 15.889], [10.242, 4.926, 23.306], [6.745, 7.732, 23.361], [6.635, 1.71, 17.519], [1.496, 8.884, 22.93], [10.244, 10.176, 23.307], [8.493, 3.633, 22.934], [9.074, 5.418, 16.902], [1.494, 7.414, 21.539], [1.492, 4.889, 21.348], [3.243, 4.926, 23.301], [7.418, 10.218, 16.882], [4.905, 0.538, 17.142], [3.244, 1.05, 21.831], [7.595, 4.262, 15.291], [8.496, 8.883, 22.934], [6.741, 2.483, 23.362], [6.743, 1.047, 21.836], [1.493, 3.634, 22.929], [8.491, 2.162, 21.548], [8.934, 6.258, 14.669], [3.245, 6.3, 21.831], [8.41, 5.744, 18.945], [5.002, 10.139, 21.349], [6.438, 1.045, 19.405], [3.245, 7.736, 23.357], [4.999, 4.89, 21.35], [4.994, 3.633, 22.932], [1.449, 1.66, 17.121], [5.287, 8.482, 17.944], [1.638, 1.913, 19.012], [8.494, 7.413, 21.545], [6.95, 6.334, 16.065], [7.794, 5.986, 11.758], [8.493, 4.886, 21.351], [8.664, 0.282, 15.42], [7.051, 8.262, 17.033], [0.854, 2.362, 15.388], [4.996, 7.414, 21.543], [10.242, 1.047, 21.834], [3.344, 1.039, 19.665], [7.164, 1.95, 15.429], [8.702, 1.699, 17.499], [10.587, 3.559, 18.947], [8.493, 10.137, 21.352], [2.006, 9.623, 14.9], [6.743, 4.924, 23.308], [10.204, 6.113, 19.738], [3.255, 6.199, 19.641], [1.604, 6.26, 17.677], [1.492, 10.139, 21.347], [8.986, 2.462, 19.26], [10.247, 7.735, 23.357], [4.671, 10.113, 19.199], [4.997, 8.884, 22.932], [1.492, 2.162, 21.54], [1.45, 5.115, 19.277], [3.288, 0.465, 15.414], [9.344, 2.507, 15.03], [3.068, 9.005, 19.04], [6.745, 6.297, 21.835], [4.994, 2.164, 21.542], [10.243, 6.298, 21.833], [6.744, 10.174, 23.31], [3.245, 10.176, 23.3], [8.273, 7.64, 18.282], [3.242, 2.486, 23.355], [6.632, 6.086, 19.716], [3.29, 7.441, 17.932], [10.377, 1.108, 19.738], [10.244, 2.485, 23.359], [2.753, 3.598, 19.023], [5.404, 10.031, 14.98], [3.148, 5.249, 13.536], [2.232, 8.17, 16.148], [1.945, 5.932, 13.305], [7.322, 7.562, 13.486], [8.288, 7.484, 14.457], [3.845, 5.212, 14.673], [5.426, 3.349, 17.041], [5.003, 4.505, 19.156], [3.06, 8.596, 13.486], [7.45, 3.725, 18.789], [1.214, 4.199, 15.57], [8.065, 2.959, 15.248], [8.213, 5.548, 15.8], [0.612, 6.204, 15.749], [10.708, 0.064, 15.161], [6.923, 6.662, 12.542], [8.548, 8.513, 15.312], [4.601, 5.91, 17.308], [4.545, 0.195, 15.861]]}, "notes_on_the_results": {"known_limit": "Where our DFT code holds a lanthanide's 4f shell in the core, it uses pslibrary's PAW files with an added f projector. That projector was set by agreement with VASP, so a repeat in VASP isn't wholly independent. "}, "run_times": ["melt and quench of 2 cells with the learned potential PET-MAD, 64 runs (164 atoms): 2,184 to 7,458 s each on 4 vCPUs (AMD EPYC, Intel Xeon).", "r²SCAN relaxation in our DFT code, 128 runs (164 atoms): 127 to 865 s each on 16 vCPUs (AMD EPYC, Intel Xeon).", "HSE06 single point in our DFT code, 4 runs (164 atoms): 640 to 742 s each on 16 vCPUs (AMD EPYC, Intel Xeon)."]}